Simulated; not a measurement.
{"formula": "Cs2KFeOF5", "space_group": "I4mm", "property": "magnetic ground state among collinear orders", "method": {"name": "r²SCAN+U (U = 2.5 eV on Fe)", "program": "dft", "known_error": "On oxides and halides with a U in our tests, it told rightly whether a magnet has a net moment or is an antiferromagnet in 158 of 184, missed measured ordered moments by 0.3 μB on average, and gave an order to 10 of 11 that really have none. Its competing phases and elements may have used any of our builds. Put on one zero, their energies agreed within 0.13 meV per atom in nine of ten, but about one magnetic run in fifty ended in another state."}, "notes": ["The moments are spins alone, and a site's is that within a sphere whose radius is about 0.4 of its atom's shortest bond.", "A label such as F2 counts that element's sites, in the structure's order.", "In our tests on five chlorides and bromides, the gap in r²SCAN with a U was up to 1.5 eV too narrow. We have tested no fluoride, whose gap may be several eV too narrow."], "caution": "Some of these results are doubtful; see the notes after them.", "structure": {"cell": {"a": 6.405, "c": 8.825}, "sites": [["Cs", "4b", 0, 0.5, 0], ["K", "2a", 0, 0, 0.25], ["Fe", "2a", 0, 0, 0.74], ["O", "2a", 0, 0, 0.5513], ["F", "2a", 0, 0, 0.9567], ["F", "8c", 0.2151, 0.2151, 0.7534]], "relaxed_in": "r²SCAN+U (U = 2.5 eV on Fe)", "starting_structure": "a calculated one from the Open Quantum Materials Database"}, "values": {"magnetic_order": "antiferromagnetic", "kind_of_order_is_decided_in_this_method": false, "net_moment_μB_per_formula_unit": 0.0, "site_moments_μB": {"Fe": [3.12, -3.12], "O": [0.09, -0.09], "F2": [0.05, -0.05]}, "list_of_orders": [{"order": "the ground state's order (spins opposed in half of the Fe–Fe pairs at 6.32 Å and all at 6.41 Å)", "energy_meV_per_magnetic_atom": -0.3}, {"order": "spins opposed in half of the Fe–Fe pairs at 6.32 Å and half at 6.41 Å", "energy_meV_per_magnetic_atom": -0.1}, {"order": "parallel spins", "energy_meV_per_magnetic_atom": 0}, {"order": "spins opposed in all of the Fe–Fe pairs at 6.32 Å and none at 6.41 Å", "energy_meV_per_magnetic_atom": 0.1}]}, "ground_state": {"method": "r²SCAN+U", "program": "dft", "energy_above_hull_meV_per_atom": 82}, "notes_on_the_results": {"notes": ["By their coarse meshes of k-points, the list's energies can be several meV off.", "The lowest orders that were compared lie within 1 meV per magnetic atom of each other, so in this method the crystal would order only below about 10 K, if at all, unless other pairs of spins couple more strongly.", "The magnetic order is undecided, since the lowest states are too close to rank with confidence. One of them has a net moment of 4.0 μB per formula unit, and the values are for another. Spins are opposed in half of the Fe–Fe pairs at 6.32 Å and in all at 6.41 Å. The spins form alternating (110) layers, 4.5 Å apart. With its spins parallel, the net moment is 4.00 μB per formula unit, which counts the spin outside the spheres too.", "This is the lowest state found from five collinear starts. The list's distances and energies, per Fe, are from rougher runs with fewer k-points, on the structure relaxed from parallel spins. With the full k-points, and relaxed only where that promised a gain, this state lies 0.3 meV per Fe below parallel spins. Relaxing this order promised next to no gain, so its structure is the one to which the parallel start relaxed. The gap depends on the order: in r²SCAN+U and on the same k-points, another state, with a net moment of 4.0 μB per formula unit, has a gap that is 0.15 eV narrower. The list leaves out the state without moments, which lies at +2588.", "The electrons with a U may settle in several states, and this is the lowest that a search found in this cell."]}}